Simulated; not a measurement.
{"material": "I4₁/amd YSi₂(001) on P4₁32 Ta₃Al₂C(110)", "family": "joints between two conductors", "design": {"substrate": "Ta3Al2C", "film": "YSi2", "fit": 1}, "method": "One abrupt interface between two stoichiometric slabs in vacuum, at 0 K, with the film strained to the substrate. Indices are on the axes of each space group's standard setting. Each crystal was relaxed beforehand in r²SCAN+rVV10 in VASP. The learned potential PET-MAD ranked its faces and endings, and with D3 chose the arrangement, and but for magnetic metals and some other magnets set the film's thinning and inner displacements and each slab's far face, which DFT holds as they are. r²SCAN+rVV10 in our DFT code (PAW, 480 eV, dipole correction) relaxed up to 6 Å on each side of the interface, and the same atoms of each slab alone, for up to three pairs of endings. The values are those of the pair with the highest work of separation less the cost of its two cuts, which is the potential's less what the bare slabs gain in DFT.", "check_against_measurements": {"summary": "The works were compared with published values for 30 pairs. The 6 pairs of solid elements, whose values rest on estimated surface energies, were 0.27 J/m² off (root mean square), but the 24 of a metal on a carbide, nitride or boride, mostly measured as liquid drops and then raised by 28% (the median by which the solid metals' calculated surface energies exceed their liquids' measured surface tensions), were 1.3 J/m² too high on average, and their differences hardly beat predicting none (1.15 against 1.26 J/m²). The work functions of 41 faces, nearly all of elements, were 0.31 eV off, and 0.11 eV too low on average. Works between other compounds, and the distance, are unchecked. About a fifth of the library was added after this comparison: most of its magnets, ordered alloys and semimetals, every crystal of over 24 atoms, and those with Pr, Nd or a noble gas.", "properties": {"work of separation": {"bar": "missed, with an error in a change of 1.18 J/m², against a bar of 0.45 and 1.44 for predicting no change", "least_change_taken_as_resolved": "1.45 J/m²"}, "contact potential": {"bar": "missed, with an error in a change of 0.41 eV, against a bar of 0.30 and 0.82 for predicting no change", "least_change_taken_as_resolved": "0.45 eV"}}}, "warnings": ["Nothing tests how far the two crystals would react in time, or whether this interface could be grown. Other faces, endings or oxygen contents can give very different values."], "caution": "Some of these results are doubtful; see the notes after them.", "substrate": {"formula": "Ta3Al2C", "space_group": "P4_132", "lattice_lengths_A": [7.043, 7.043, 7.043], "face": "(110)", "cells_in_the_ending": 1, "outer_planes_before_relaxing": "Ta₂Al₂, Ta₂Al₂ at 1.0 Å, Al₂C at 1.8 Å, Ta₂ at 2.2 Å", "on_the_relaxed_bare_face": "each element's outermost atom lies at a depth of 0.0 Å for Al, 0.3 Å for Ta and 1.8 Å for C", "bare_work_function_eV": 4.12}, "film": {"formula": "YSi2", "space_group": "I4_1/amd", "lattice_lengths_A": [3.953, 3.953, 14.593], "face": "(001)", "cells_in_the_ending": 1, "outer_planes_before_relaxing": "Si, Y at 1.2 Å, Si at 2.4 Å", "on_the_relaxed_bare_face": "each element's outermost atom lies at a depth of 0.0 Å for Si and 2.3 Å for Y", "note": "The lattice lengths are the unstrained crystal's, and the bare levels the strained film's.", "bare_work_function_eV": 4.63}, "fit": "9 cells of YSi₂(001) on 2 of Ta₃Al₂C(110), with [010] along [1-11], in 140.3 Å² and 252 atoms; the film is strained by +2.9% and −3.0% in the plane and +0.5% along its normal", "values": {"work_of_separation_J_per_m2": 3.39, "shortest_distance_across_A": 2.44, "contact_potential_eV": 0.51}, "standard_errors": {}, "definitions": {"work_of_separation_J_per_m2": "The energy to part the interface into two relaxed slabs, with the film still strained.", "shortest_distance_across_A": "The shortest distance between an atom of the substrate and one of the film.", "contact_potential_eV": "The film's work function less the substrate's, on the bare faces that join."}, "search": ["the learned potential PET-MAD, with D3's dispersion, relaxed 48 placings of 3 pairs of endings, and has a work of separation of 3.59 J/m² for this one", "Ta₃Al₂C ends, before relaxing and in one cell of its face, in Ta₂Al₂, Ta₂Al₂ at 1.0 Å, Al₂C at 1.8 Å, Ta₂ at 2.2 Å", "YSi₂ ends, before relaxing and in one cell of its face, in Si, Y at 1.2 Å, Si at 2.4 Å"], "other_endings": ["in the same DFT with Ta₃Al₂C ending in Ta₂Al₂, Al₂C at 0.8 Å, Ta₂ at 1.2 Å, Ta at 1.6 Å, which ranks 0.45 J/m² behind: contact potential +0.33 eV and work of separation 2.74 J/m², with a bare work function of 4.30 eV for Ta₃Al₂C and Si–C nearest across (its joined cell's furthest atom, of Si, moved 1.69 Å; less sure, for a rearranged joined cell, a rearranged bare slab and the start of a reaction or of mixing)", "in the same DFT with Ta₃Al₂C ending in Al₂C, Ta₂ at 0.4 Å, Ta at 0.8 Å, Ta₂C₂ at 1.2 Å, which ranks 0.61 J/m² behind: contact potential +0.35 eV and work of separation 2.77 J/m², with a bare work function of 4.28 eV for Ta₃Al₂C and Si–C nearest across (its joined cell's furthest atom, of Si, moved 1.42 Å; less sure, for a rearranged joined cell and a rearranged bare slab)"], "bonding": "shortest distance across 2.44 Å (Si–Al, the film's atom first); contacts within 1.17 times their covalent radii and 0.7 Å of both atoms' shortest: Si–Al 11.4 per nm² at 2.44–2.65 Å, Si–Ta 20.0 per nm² at 2.61–3.08 Å, Y–Ta 2.1 per nm² at 3.04–3.23 Å, Y–Al 1.4 per nm² at 3.05–3.10 Å", "structure": {"cell_A": [[7.043, 9.961, 0.0], [-7.043, 9.961, 0.0], [0.0, 0.0, 43.2]], "symbols": "Al Al C Ta Ta Ta Ta Ta C C Ta Ta Ta Al Al C Al Al Ta Ta Ta Ta Al Al Al Al C Ta Ta Ta Ta Ta C C Ta Ta Ta Al Al C Al Al Ta Ta Ta Ta Al Al Al Al C Ta Ta Ta Ta Ta C C Ta Ta Ta Al Al C Al Al Ta Ta Ta Ta Al Al Al Al C Ta Ta Ta Ta Ta C C Ta Ta Ta Al Al C Al Al Ta Ta Ta Ta Al Al Al Al C Ta Ta Ta Ta Ta C C Ta Ta Ta Al Al C Al Al Ta Ta Ta Ta Al Al Al Al C Ta Ta Ta Ta Ta C C Ta Ta Ta Al Al C Al Al Ta Ta Ta Ta Al Al Si Y Si Si Y Si Si Y Si Si Y Si Si Y Si Si Y Si Si Y Si Si Y Si Si Y Si Si Y Si Si Y Si Si Y Si Si Y Si Si Y Si Si Y Si Si Y Si Si Y Si Si Y Si Si Y Si Si Y Si Si Y Si Si Y Si Si Y Si Si Y Si Si Y Si Si Y Si Si Y Si Si Y Si Si Y Si Si Y Si Si Y Si Si Y Si Si Y Si Si Y Si Si Y Si Si Y Si", "substrate_atoms": 144, "positions_from_the_learned_potential_A": [[1.28, 4.19, 7.4], [4.0, 8.26, 7.4], [-0.88, 11.2, 7.44], [-1.39, 13.28, 7.89], [-0.38, 19.08, 7.9], [-0.88, 16.18, 8.19], [0.84, 1.69, 8.58], [-2.61, 10.76, 8.58], [-2.66, 14.89, 8.45], [0.9, 7.51, 8.46], [2.64, 6.22, 8.97], [2.07, 9.11, 9.41], [-3.83, 13.29, 9.41], [4.78, 8.16, 9.82], [0.5, 4.28, 9.82], [-4.4, 11.2, 9.73], [-0.5, 9.95, 10.53], [-1.27, 12.45, 10.53], [0.32, 7.07, 10.65], [-2.09, 15.33, 10.64], [-3.21, 10.38, 11.45], [1.45, 2.07, 11.44], [3.02, 7.46, 11.58], [2.27, 4.99, 11.58], [1.27, 9.26, 12.29], [-3.04, 13.15, 12.29], [-0.88, 16.18, 12.27], [5.6, 8.32, 12.68], [-0.32, 14.09, 12.68], [-0.88, 11.21, 13.07], [0.88, 6.68, 13.52], [-2.64, 15.73, 13.52], [-2.64, 9.96, 13.52], [0.88, 2.49, 13.52], [-4.4, 11.21, 13.98], [2.08, 4.13, 14.37], [3.2, 8.32, 14.37], [-2.25, 13.15, 14.77], [0.49, 9.26, 14.77], [2.64, 6.23, 14.77], [-0.49, 14.94, 15.47], [-1.27, 17.43, 15.47], [0.32, 2.09, 15.62], [-2.08, 10.36, 15.62], [-3.21, 15.33, 16.43], [1.44, 7.08, 16.42], [-4.02, 12.45, 16.55], [-4.78, 9.95, 16.55], [1.27, 4.29, 17.26], [4.0, 8.17, 17.21], [-0.88, 11.21, 17.23], [-1.46, 13.32, 17.63], [-0.31, 19.06, 17.63], [-0.89, 16.19, 18.05], [0.85, 1.7, 18.48], [-2.62, 10.75, 18.48], [-2.64, 14.96, 18.56], [0.88, 7.47, 18.53], [2.63, 6.23, 18.97], [2.08, 9.13, 19.32], [-3.84, 13.3, 19.36], [4.78, 8.14, 19.64], [0.46, 4.29, 19.72], [-4.42, 11.2, 19.64], [6.55, 9.93, 20.28], [-1.3, 12.49, 20.31], [0.35, 7.2, 20.64], [-2.1, 15.3, 20.66], [-3.15, 10.46, 21.24], [-5.66, 11.88, 21.28], [3.09, 7.45, 21.46], [2.12, 4.93, 21.54], [1.28, 14.16, 7.4], [-3.05, 8.26, 7.4], [6.16, 11.2, 7.44], [-1.39, 3.32, 7.89], [-0.38, 9.12, 7.9], [-0.88, 6.22, 8.19], [0.84, 11.65, 8.58], [4.44, 10.76, 8.58], [-2.66, 4.93, 8.45], [0.9, 17.48, 8.46], [2.64, 16.18, 8.97], [-4.97, 9.11, 9.41], [3.21, 13.29, 9.41], [-2.27, 8.16, 9.82], [0.5, 14.24, 9.82], [2.64, 11.2, 9.73], [6.55, 9.95, 10.53], [-1.27, 2.49, 10.53], [0.32, 17.03, 10.65], [-2.09, 5.37, 10.64], [3.83, 10.38, 11.45], [1.45, 12.03, 11.44], [-4.03, 7.46, 11.58], [2.27, 14.95, 11.58], [-5.77, 9.26, 12.29], [4.01, 13.15, 12.29], [-0.88, 6.22, 12.27], [-1.44, 8.32, 12.68], [-0.32, 4.13, 12.68], [6.16, 11.21, 13.07], [0.88, 16.64, 13.52], [-2.64, 5.77, 13.52], [4.4, 9.96, 13.52], [0.88, 12.45, 13.52], [2.64, 11.21, 13.98], [2.08, 14.09, 14.37], [-3.84, 8.32, 14.37], [4.79, 13.15, 14.77], [0.49, 19.22, 14.77], [-4.4, 6.23, 14.77], [-0.49, 4.98, 15.47], [-1.27, 7.47, 15.47], [0.32, 12.05, 15.62], [4.96, 10.36, 15.62], [-3.2, 5.38, 16.43], [1.45, 17.04, 16.42], [3.03, 12.46, 16.55], [2.25, 9.97, 16.55], [1.28, 14.25, 17.22], [-3.01, 8.17, 17.28], [6.16, 11.21, 17.22], [-1.44, 3.36, 17.65], [-0.31, 9.11, 17.64], [-0.88, 6.24, 18.09], [0.84, 11.68, 18.49], [4.42, 10.76, 18.49], [-2.61, 5.0, 18.56], [0.88, 17.41, 18.54], [-4.38, 6.24, 18.96], [-4.96, 9.1, 19.34], [3.22, 13.32, 19.32], [-2.22, 8.14, 19.8], [0.5, 14.29, 19.65], [2.64, 11.23, 19.67], [-0.48, 9.95, 20.42], [-1.29, 2.52, 20.43], [0.32, 17.06, 20.64], [-2.05, 5.31, 20.68], [3.9, 10.43, 21.29], [1.32, 12.03, 21.24], [-3.88, 7.49, 21.65], [2.28, 15.0, 21.43], [0.59, 7.52, 35.8], [0.2, 10.29, 34.67], [0.59, 7.53, 33.52], [-0.98, 8.63, 32.21], [1.76, 9.18, 31.05], [-0.98, 8.63, 29.89], [0.2, 10.28, 28.71], [0.57, 7.51, 27.54], [0.17, 10.23, 26.39], [1.63, 9.12, 24.98], [-1.14, 8.57, 23.42], [-5.61, 9.33, 21.99], [-2.54, 9.73, 35.8], [-2.93, 12.5, 34.67], [-2.54, 9.74, 33.52], [-4.11, 10.84, 32.21], [-1.37, 11.39, 31.05], [-4.11, 10.84, 29.89], [-2.93, 12.5, 28.71], [-2.57, 9.73, 27.52], [-2.96, 12.51, 26.38], [-1.38, 11.32, 25.05], [-4.13, 10.88, 24.16], [6.18, 11.04, 22.46], [1.37, 1.98, 35.8], [0.98, 4.75, 34.67], [1.37, 1.99, 33.52], [-0.2, 3.09, 32.21], [2.54, 3.65, 31.05], [-0.2, 3.09, 29.89], [0.99, 4.75, 28.71], [1.38, 1.98, 27.51], [1.0, 4.77, 26.38], [2.54, 3.69, 24.93], [-0.17, 3.19, 24.15], [3.75, 13.06, 22.07], [-1.76, 4.2, 35.8], [-2.15, 6.97, 34.67], [-1.76, 4.21, 33.52], [-3.33, 5.31, 32.21], [-0.59, 5.86, 31.05], [-3.33, 5.31, 29.89], [-2.15, 6.96, 28.71], [-1.74, 4.22, 27.51], [-2.18, 7.04, 26.36], [-0.58, 5.98, 25.06], [-3.21, 5.31, 24.09], [-0.03, 14.56, 22.11], [2.16, 16.37, 35.8], [-5.28, 9.18, 34.67], [2.16, 16.38, 33.52], [0.59, 17.48, 32.21], [-3.72, 8.07, 31.05], [0.59, 17.48, 29.89], [-5.28, 9.17, 28.71], [2.16, 16.38, 27.52], [-5.3, 9.15, 26.33], [-3.71, 8.08, 24.88], [0.6, 17.36, 24.02], [5.48, 8.17, 22.09], [6.07, 8.62, 35.8], [5.67, 11.39, 34.67], [6.07, 8.63, 33.52], [4.5, 9.73, 32.21], [0.2, 0.33, 31.05], [4.5, 9.73, 29.89], [5.68, 11.39, 28.71], [6.07, 8.61, 27.49], [5.73, 11.38, 26.38], [0.18, 0.29, 24.85], [4.42, 9.68, 24.31], [1.51, 9.35, 22.1], [2.94, 10.84, 35.8], [2.54, 13.61, 34.67], [2.94, 10.85, 33.52], [1.37, 11.95, 32.21], [4.11, 12.5, 31.05], [1.37, 11.95, 29.89], [2.55, 13.6, 28.71], [2.94, 10.83, 27.54], [2.6, 13.63, 26.38], [4.16, 12.52, 24.99], [1.43, 11.92, 24.22], [-1.03, 11.39, 22.59], [-0.19, 13.05, 35.8], [-0.59, 15.82, 34.67], [-0.19, 13.06, 33.52], [-1.76, 14.16, 32.21], [0.98, 14.71, 31.05], [-1.76, 14.16, 29.89], [-0.58, 15.82, 28.71], [-0.18, 13.05, 27.52], [-0.56, 15.8, 26.37], [1.02, 14.69, 24.97], [-1.77, 14.12, 24.27], [-3.24, 13.02, 22.03], [3.72, 5.3, 35.8], [3.33, 8.07, 34.67], [3.72, 5.31, 33.52], [2.15, 6.41, 32.21], [4.89, 6.97, 31.05], [2.15, 6.41, 29.89], [3.33, 8.07, 28.71], [3.72, 5.3, 27.55], [3.28, 8.03, 26.39], [4.89, 6.94, 24.98], [2.1, 6.46, 24.16], [-0.33, 5.69, 22.65]], "relaxed_positions_A": [[1.28, 4.19, 7.4], [4.0, 8.26, 7.4], [-0.88, 11.2, 7.44], [-1.39, 13.28, 7.89], [-0.38, 19.08, 7.9], [-0.88, 16.18, 8.19], [0.84, 1.69, 8.58], [-2.61, 10.76, 8.58], [-2.66, 14.89, 8.45], [0.9, 7.51, 8.46], [2.64, 6.22, 8.97], [2.07, 9.11, 9.41], [-3.83, 13.29, 9.41], [4.78, 8.16, 9.82], [0.5, 4.28, 9.82], [-4.4, 11.2, 9.73], [-0.5, 9.95, 10.53], [-1.27, 12.45, 10.53], [0.32, 7.07, 10.65], [-2.09, 15.33, 10.64], [-3.21, 10.38, 11.45], [1.45, 2.07, 11.44], [3.02, 7.46, 11.58], [2.27, 4.99, 11.58], [1.27, 9.26, 12.29], [-3.04, 13.15, 12.29], [-0.88, 16.18, 12.27], [5.6, 8.32, 12.68], [-0.32, 14.09, 12.68], [-0.88, 11.21, 13.07], [0.88, 6.68, 13.52], [-2.64, 15.73, 13.52], [-2.64, 9.96, 13.52], [0.88, 2.49, 13.52], [-4.4, 11.21, 13.98], [2.08, 4.13, 14.37], [3.2, 8.32, 14.37], [-2.25, 13.15, 14.77], [0.49, 9.26, 14.77], [2.64, 6.23, 14.77], [-0.49, 14.94, 15.47], [-1.27, 17.43, 15.47], [0.32, 2.09, 15.62], [-2.08, 10.36, 15.62], [-3.21, 15.33, 16.44], [1.45, 7.08, 16.42], [-4.02, 12.45, 16.56], [-4.78, 9.96, 16.56], [1.26, 4.28, 17.28], [4.0, 8.17, 17.22], [-0.88, 11.21, 17.25], [-1.45, 13.31, 17.64], [-0.33, 19.06, 17.64], [-0.9, 16.19, 18.05], [0.86, 1.69, 18.48], [-2.64, 10.74, 18.47], [-2.63, 14.95, 18.57], [0.87, 7.47, 18.53], [2.62, 6.22, 18.98], [2.08, 9.13, 19.33], [-3.84, 13.29, 19.37], [4.77, 8.16, 19.65], [0.46, 4.3, 19.77], [-4.41, 11.19, 19.68], [6.56, 9.93, 20.31], [-1.32, 12.49, 20.32], [0.36, 7.2, 20.63], [-2.12, 15.33, 20.67], [-3.16, 10.38, 21.24], [-5.64, 11.92, 21.32], [3.04, 7.45, 21.45], [2.15, 4.9, 21.58], [1.28, 14.16, 7.4], [-3.05, 8.26, 7.4], [6.16, 11.2, 7.44], [-1.39, 3.32, 7.89], [-0.38, 9.12, 7.9], [-0.88, 6.22, 8.19], [0.84, 11.65, 8.58], [4.44, 10.76, 8.58], [-2.66, 4.93, 8.45], [0.9, 17.48, 8.46], [2.64, 16.18, 8.97], [-4.97, 9.11, 9.41], [3.21, 13.29, 9.41], [-2.27, 8.16, 9.82], [0.5, 14.24, 9.82], [2.64, 11.2, 9.73], [6.55, 9.95, 10.53], [-1.27, 2.49, 10.53], [0.32, 17.03, 10.65], [-2.09, 5.37, 10.64], [3.83, 10.38, 11.45], [1.45, 12.03, 11.44], [-4.03, 7.46, 11.58], [2.27, 14.95, 11.58], [-5.77, 9.26, 12.29], [4.01, 13.15, 12.29], [-0.88, 6.22, 12.27], [-1.44, 8.32, 12.68], [-0.32, 4.13, 12.68], [6.16, 11.21, 13.07], [0.88, 16.64, 13.52], [-2.64, 5.77, 13.52], [4.4, 9.96, 13.52], [0.88, 12.45, 13.52], [2.64, 11.21, 13.98], [2.08, 14.09, 14.37], [-3.84, 8.32, 14.37], [4.79, 13.15, 14.77], [0.49, 19.22, 14.77], [-4.4, 6.23, 14.77], [-0.49, 4.98, 15.47], [-1.27, 7.47, 15.47], [0.32, 12.05, 15.62], [4.96, 10.36, 15.62], [-3.21, 5.37, 16.43], [1.44, 17.04, 16.43], [3.03, 12.46, 16.56], [2.25, 9.97, 16.55], [1.28, 14.25, 17.23], [-3.02, 8.17, 17.28], [6.16, 11.21, 17.25], [-1.43, 3.36, 17.66], [-0.32, 9.1, 17.66], [-0.88, 6.23, 18.08], [0.86, 11.68, 18.49], [4.41, 10.77, 18.5], [-2.61, 5.0, 18.56], [0.87, 17.41, 18.54], [-4.37, 6.24, 18.98], [-4.97, 9.1, 19.33], [3.21, 13.33, 19.33], [-2.23, 8.13, 19.79], [0.49, 14.29, 19.66], [2.62, 11.23, 19.73], [-0.47, 9.94, 20.43], [-1.3, 2.52, 20.43], [0.32, 17.05, 20.63], [-2.06, 5.31, 20.69], [3.92, 10.41, 21.3], [1.29, 12.08, 21.25], [-3.86, 7.51, 21.69], [2.28, 15.01, 21.44], [0.61, 7.5, 35.88], [0.21, 10.27, 34.75], [0.61, 7.51, 33.59], [-0.96, 8.61, 32.28], [1.78, 9.16, 31.13], [-0.96, 8.61, 29.97], [0.22, 10.27, 28.78], [0.58, 7.51, 27.61], [0.18, 10.2, 26.45], [1.68, 9.11, 25.03], [-1.12, 8.56, 23.54], [-5.57, 9.32, 21.99], [-2.52, 9.71, 35.88], [-2.92, 12.48, 34.75], [-2.52, 9.72, 33.59], [-4.09, 10.82, 32.28], [-1.35, 11.38, 31.13], [-4.09, 10.82, 29.97], [-2.91, 12.48, 28.78], [-2.55, 9.71, 27.6], [-2.92, 12.49, 26.46], [-1.36, 11.31, 25.11], [-4.1, 10.89, 24.21], [6.21, 11.06, 22.5], [1.39, 1.97, 35.88], [1.0, 4.74, 34.75], [1.39, 1.98, 33.59], [-0.18, 3.08, 32.28], [2.56, 3.63, 31.13], [-0.18, 3.08, 29.97], [1.0, 4.73, 28.78], [1.4, 1.97, 27.6], [0.99, 4.79, 26.44], [2.57, 3.67, 25.07], [-0.13, 3.19, 24.24], [3.74, 13.04, 22.07], [-1.74, 4.18, 35.88], [-2.13, 6.95, 34.75], [-1.74, 4.19, 33.59], [-3.31, 5.29, 32.28], [-0.57, 5.84, 31.13], [-3.31, 5.29, 29.97], [-2.13, 6.94, 28.78], [-1.72, 4.21, 27.6], [-2.14, 7.03, 26.41], [-0.57, 5.96, 25.07], [-3.19, 5.26, 24.16], [-0.02, 14.63, 22.12], [2.17, 16.35, 35.88], [-5.26, 9.16, 34.75], [2.17, 16.36, 33.59], [0.6, 17.46, 32.28], [-3.7, 8.06, 31.13], [0.6, 17.47, 29.97], [-5.26, 9.16, 28.78], [2.19, 16.36, 27.6], [-5.28, 9.14, 26.41], [-3.71, 8.06, 24.96], [0.55, 17.4, 24.1], [5.4, 8.04, 22.11], [6.08, 8.61, 35.88], [5.69, 11.38, 34.75], [6.09, 8.62, 33.59], [4.51, 9.72, 32.28], [0.21, 0.31, 31.13], [4.52, 9.72, 29.97], [5.7, 11.37, 28.78], [6.08, 8.6, 27.6], [5.75, 11.38, 26.46], [0.21, 0.3, 24.96], [4.47, 9.67, 24.4], [1.5, 9.37, 22.08], [2.95, 10.82, 35.88], [2.56, 13.59, 34.75], [2.95, 10.83, 33.59], [1.38, 11.93, 32.28], [4.12, 12.48, 31.13], [1.39, 11.93, 29.97], [2.57, 13.59, 28.78], [2.95, 10.81, 27.61], [2.6, 13.61, 26.46], [4.17, 12.48, 25.1], [1.44, 11.88, 24.28], [-1.07, 11.38, 22.58], [-0.18, 13.03, 35.88], [-0.57, 15.8, 34.75], [-0.18, 13.04, 33.59], [-1.75, 14.14, 32.28], [0.99, 14.7, 31.13], [-1.74, 14.14, 29.97], [-0.56, 15.8, 28.78], [-0.17, 13.02, 27.61], [-0.55, 15.8, 26.44], [1.03, 14.69, 25.05], [-1.74, 14.11, 24.3], [-3.24, 12.98, 22.06], [3.74, 5.29, 35.88], [3.34, 8.06, 34.75], [3.74, 5.3, 33.59], [2.17, 6.4, 32.28], [4.91, 6.95, 31.13], [2.17, 6.4, 29.97], [3.35, 8.05, 28.78], [3.73, 5.29, 27.64], [3.29, 8.04, 26.47], [4.88, 6.91, 25.09], [2.11, 6.43, 24.22], [-0.33, 5.69, 22.64]], "largest_force_eV_per_A": 0.031}, "notes_on_the_results": {"warnings": ["The joined cell has rearranged, moving an atom of Si in YSi₂ by 2.3 Å, and another search could end elsewhere.", "The crystals have begun to react or mix, and the values include that. These atoms have lost at least half of their shortest bonds to their own crystal, and are bonded to the other: 1 Si of YSi₂ (from Si to Al).", "Alone, the slab of YSi₂ has rearranged, moving an atom of Si by 2.3 Å, much as in the joined cell. Its bare levels are that slab's, and the work is measured against it."]}, "run_times": ["structure search with the learned potential PET-MAD and D3 (252 atoms): 661 s on 16 vCPUs (AMD EPYC).", "r²SCAN+rVV10 relaxation of a slab in our DFT code, 7 runs (108 to 252 atoms): 142 to 1,468 s each on 16 vCPUs (AMD EPYC, Intel Xeon).", "r²SCAN+rVV10 single point of a slab in our DFT code, 3 runs (252 atoms): 550 to 832 s each on 60 vCPUs (Intel Xeon).", "r²SCAN+rVV10 single point of a slab in our DFT code, 4 runs (108 to 144 atoms): 291 to 424 s each on 16 vCPUs (Intel Xeon)."]}